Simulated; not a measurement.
{"formula": "SrRh2", "space_group": "Fd-3m", "property": "core-level shift in X-ray photoemission", "of": {"line": "Rh 3d", "reference": "rhodium, in space group 225"}, "method": {"name": "r²SCAN without spin–orbit coupling, with a core electron lifted to the Fermi level on one atom in a supercell of 48 atoms, and the valence electrons relaxed (ΔSCF). Our own script subtracts the reference crystal's result", "program": "VASP 6.6.1", "known_error": "Our only tests on magnets were ten lines of Fe, Co, Ni, NiO, Co₃Sn₂S₂, CuBi₂O₄ and VN (to which r²SCAN gives moments), of which divalent Cu's lay 1.5 eV below the measured one, and the others from 0.7 below to 0.4 above, while in ionic oxides without moments most lines were about 1 eV too high."}, "notes": ["A positive shift is a higher binding energy than the reference's. The initial-state part is from the level's depth in the ground state, and the screening part is positive where the hole is screened less well than in the reference. Satellites, vibrations and surfaces are left out.", "The level's depth is from the crystal's own cell, and the screening part from two runs of the supercell with the same settings, with the hole and without. There the hole's atom is a species of its own, and the others may have softer PAW files.", "The reference was calculated at its measured structure."], "caution": "The crystal's structure or ground state is in some doubt; see the notes after the results.", "structure": {"origin_choice": 2, "cell": {"a": 7.694}, "sites": [["Sr", "8a", 0.125, 0.125, 0.125], ["Rh", "16d", 0.5, 0.5, 0.5]], "relaxed_in": "r²SCAN", "starting_structure": "a measured one from the Crystallography Open Database"}, "values": {"binding_energy_from_the_fermi_level_eV": 306.21, "binding_energy_shift_eV": -0.99, "initial_state_part_eV": -1.05, "screening_part_eV": 0.06, "counted_from": "the Fermi level", "reference_counted_from": "the Fermi level"}, "ground_state": {"method": "r²SCAN", "program": "our DFT code", "energy_above_hull_meV_per_atom": 0, "magnetic_order": "ferromagnetic"}, "notes_on_the_results": {"notes": ["The spins were started in the crystal's ferromagnetic order. The reference, rhodium, is calculated with no moments allowed, so any shift includes what the moments themselves do. The hole changes its atom's valence moment from 0.4 to 0.1 μB. A real line then has satellites, and this is the energy of its best screened part.", "The remaining notes are on the crystal's structure and ground state.", "DFT often gives a metal weak moments that the real one lacks, so this one's may not be real."]}, "run_times": {"this_property": ["VASP, r²SCAN ground state with its core levels, 2 runs: 19 s (1 atom, 25×25×25 k-mesh) and 65 s (6 atoms, 9×9×9 k-mesh, spin-polarised) on 16 vCPUs.", "VASP, r²SCAN ΔSCF core-level binding energy from a ground state and a core-hole run, 2 runs: 7.0 min (27 atoms, 4×4×4 k-mesh) and 28 min (48 atoms, 3×3×3 k-mesh, spin-polarised) on 16 vCPUs.", "Together these used 9.8 vCPU-hours.", "Its runs, timed or not, include those on its reference."]}}